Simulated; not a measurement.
{"formula": "BaPdP2", "space_group": "Amm2", "property": "Bader charges", "method": {"name": "r²SCAN+rVV10, with Bader's analysis of the density", "program": "our DFT code", "known_error": "In our tests on over 100 crystals, our DFT code's and VASP's mean charges of an element differed by 0.01 e in the median, and by about 0.3 e at most, in perchlorates, where our DFT code's match a calculation with all the electrons."}, "notes": ["A Bader charge is not an oxidation state: in a salt it's usually smaller, and in an alloy it also counts how the atoms share the space.", "Our own script averages the atoms' charges, and gives any maximum of the density on a bond between two like atoms of a non-metal or metalloid to those atoms.", "Electrons between the atoms, as in an electride, count as an atom's unless the density has a maximum there."], "structure": {"cell": {"a": 4.673, "b": 5.562, "c": 7.535}, "sites": [["Ba", "2a", 0, 0, 0], ["Pd", "2b", 0.5, 0, 0.4266], ["P", "4e", 0.5, 0.1916, 0.7147]], "relaxed_in": "r²SCAN+rVV10", "starting_structure": "a calculated one from the Alexandria database"}, "values": {"mean_charges_e": {"Ba": 1.36, "Pd": -0.19, "P": -0.59}, "mean_basin_volumes_Å3": {"Ba": 27.1, "Pd": 23.3, "P": 23.8}}, "ground_state": {"method": "r²SCAN+rVV10", "program": "our DFT code", "energy_above_hull_meV_per_atom": 113, "magnetic_order": "none"}, "notes_on_the_results": {"notes": ["The remaining notes are on the crystal's structure and ground state.", "The crystal lies 113 meV per atom above another structure of this formula, one from our own calculations in space group Cmcm."]}, "run_times": {"this_property": ["Our DFT code, r²SCAN+rVV10 single point with Bader charges (4 atoms, 2,016 k-points): 64 s on 4 vCPUs (Intel Xeon)."]}}